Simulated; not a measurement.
{"formula": "BaAsF5", "space_group": "P-1", "property": "electric field gradients and quadrupole couplings", "method": {"name": "r²SCAN", "program": "dft", "known_error": "In our tests on 74 crystals, 83 quadrupole couplings of various elements lay typically 10% from the measured ones, and within 25% four times in five, though small ones can be far off."}, "notes": ["The gradients are for atoms at rest. Vzz is the tensor's principal value of largest size. A coupling is the size of eQVzz/h, for the isotope's tabulated quadrupole moment Q (Stone, IAEA, INDC(NDS)-0833, 2021). A site's number counts its element's sites in the structure's order.", "The remaining notes are on the crystal's structure and ground state.", "The gap of a halide in r²SCAN is typically 25 to 35% too narrow, by our tests."], "values": {"sites": {"Ba": {"Vzz_1e21_V_per_m2": -6.08, "asymmetry": 0.68, "isotope": "137Ba", "quadrupole_coupling_size_MHz": 34.7, "highest_NQR_line_MHz": 18.7}, "As": {"Vzz_1e21_V_per_m2": -23.3, "asymmetry": 0.15, "Vzz_axis": "at 45° to its shortest bond (to F)", "isotope": "75As", "quadrupole_coupling_size_MHz": 175, "highest_NQR_line_MHz": 88.0}, "F1": {"Vzz_1e21_V_per_m2": 16.0, "asymmetry": 0.19}, "F2": {"Vzz_1e21_V_per_m2": 15.0, "asymmetry": 0.21}, "F3": {"Vzz_1e21_V_per_m2": 13.0, "asymmetry": 0.17}, "F4": {"Vzz_1e21_V_per_m2": 1.08, "asymmetry": 0.6}, "F5": {"Vzz_1e21_V_per_m2": 5.52, "asymmetry": 0.18}}}, "structure": {"cell": {"a": 4.587, "b": 6.044, "c": 8.267, "alpha": 91.64, "beta": 103.64, "gamma": 90.13}, "sites": [["Ba", "2i", 0.1918, 0.2631, 0.3563], ["As", "2i", 0.323, 0.2186, 0.8441], ["F", "2i", 0.0596, 0.7401, 0.2565], ["F", "2i", 0.221, 0.956, 0.912], ["F", "2i", 0.2481, 0.3443, 0.0348], ["F", "2i", 0.3043, 0.5229, 0.6239], ["F", "2i", 0.3115, 0.0141, 0.6251]], "relaxed_in": "r²SCAN", "starting_structure": "a guess, made by putting other elements into another crystal's structure, and relaxing or resizing it with learned potentials"}, "ground_state": {"method": "r²SCAN", "program": "dft", "energy_above_hull_meV_per_atom": 0, "magnetic_order": "none"}, "notes_on_the_results": {"notes": ["By Löwdin's projections, As's p orbital along the axis of Vzz holds 0.74 electrons, and the two across it 0.48 each on average. These counts move charge from anions to cations, so they compare only between sites with like neighbours, and to about 0.03 electron. In our tests such counts followed large changes of a gradient, but not always those of about 10%."]}, "run_times": {"this_property": ["r²SCAN single point with electric field gradients (14 atoms, 168 k-points): 11 s on 16 vCPUs (AMD EPYC).", "r²SCAN single point (14 atoms, 168 k-points): 12 s on 16 vCPUs (AMD EPYC).", "Together these used 6.1 vCPU-minutes."]}}